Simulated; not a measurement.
{"formula": "FeNiAl2", "space_group": "P4/mmm", "property": "altermagnetism and spin splitting", "method": {"name": "r²SCAN", "program": "dft", "known_error": "Its classing of a given order agreed with a second analysis for all 137 antiferromagnets in our tests, so it is as sure as the calculated order and structure."}, "notes": ["In the calculated order, spins are opposed in all of the Fe–Fe pairs at 2.87 Å and in none at 4.06 Å. The real crystal's pattern can be another.", "The remaining notes are on the crystal's structure and ground state.", "r²SCAN puts the magnetic metals Cr, Fe and Co too low in energy beside many of their compounds, so one that has been made can seem unstable, most of all where that element is among its competing phases.", "r²SCAN can give a metal moments that are too large, or that the real one lacks, and can choose the wrong order."], "caution": "The crystal's structure or ground state is in some doubt; see the notes after the results.", "values": {"is_altermagnet": false, "largest_spin_moment_within_a_sphere_μB": 1.19}, "structure": {"cell": {"a": 2.873, "c": 5.7}, "sites": [["Fe", "1a", 0, 0, 0], ["Ni", "1b", 0, 0, 0.5], ["Al", "2h", 0.5, 0.5, 0.2418]], "relaxed_in": "r²SCAN", "starting_structure": "a calculated one from the Open Quantum Materials Database"}, "ground_state": {"method": "r²SCAN", "program": "dft", "energy_above_hull_meV_per_atom": 51, "magnetic_order": "antiferromagnetic", "kind_of_order_is_decided_in_this_method": false}, "notes_on_the_results": {"notes": ["It isn't an altermagnet, since a translation takes one spin's atoms to the other's, which makes the two spins' bands the same at every k-point. None of the orders that were searched is one.", "The remaining notes are on the crystal's structure and ground state.", "Another structure of this formula, one from OQMD in space group P4/mmm too but with its atoms arranged differently, lies 38 meV per atom below the crystal.", "The magnetic order is undecided, since the lowest states are too close to rank with confidence."]}}